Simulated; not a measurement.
{"formula": "ErYO2Se", "space_group": "P3m1", "property": "band gap", "method": {"name": "HSE06, without phonons or spin–orbit coupling", "program": "our DFT code", "known_error": "In our tests on six semiconductors with 4f electrons in the core, HSE06's gap was narrower than the measured one, mostly an edge of absorption, by 0.35 eV on average and by up to 0.6."}, "notes": ["Real 4f levels can lie within the gap, and absorb light below it.", "The remaining notes are on the crystal's structure and ground state.", "Er is calculated as trivalent, with its 4f electrons held in the core, so their moment and levels are left out. Its PAW file is pslibrary's, regenerated with an added f projector that was set by agreement with VASP."], "structure": {"cell": {"a": 3.805, "c": 6.764}, "sites": [["Er", "1a", 0, 0, 0], ["Y", "1b", "1/3", "2/3", 0.4169], ["O", "1a", 0, 0, 0.3305], ["O", "1b", "1/3", "2/3", 0.0799], ["Se", "1c", "2/3", "1/3", 0.71]], "relaxed_in": "r²SCAN", "starting_structure": "a calculated one from the Open Quantum Materials Database"}, "values": {"band_gap_eV": 3.17, "gap_type": "indirect", "valence_top_at": "A", "conduction_bottom_at": "K", "least_direct_gap_eV": 3.32, "least_direct_gap_at": "Γ"}, "ground_state": {"method": "r²SCAN", "program": "our DFT code", "energy_above_hull_meV_per_atom": 2, "band_gap_eV": 2.56, "magnetic_order_without_4f_moments": "none"}, "run_times": {"this_property": ["Our DFT code, HSE06 single point (5 atoms, 144 k-points): 17 s on 16 vCPUs (Intel Xeon)."]}}